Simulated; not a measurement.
{"formula": "LiPbLaSe3", "space_group": "P2_1/m", "property": "orbital make-up of the electronic states", "method": {"name": "r²SCAN+rVV10, with Löwdin's projections of the states", "program": "our DFT code", "known_error": "In our tests on 61 crystals, our DFT code and VASP agreed within 0.05 eV on a centre and 1 point on a share nine times in ten, but another choice of orbitals often changes a share by 10 to 60% of itself, and typically moves a centre by 0.1 eV, or by 0.3 for an early metal's d and 0.7 for a metal's p."}, "notes": ["Our DFT code projects the states on free atoms' orbitals, made orthogonal by Löwdin's method, and our own script averages over energy, so counts and shares are approximate.", "A shell's centre is the mean energy of the middle 80% of its filled states, over all its element's atoms, and its marks are the means around their 10% and 90% points. Its count includes its share of the bonds, so a formally empty shell has one too.", "Energies are from the valence-band top, and states are counted down to −12 eV, or −17 for Pb 6s, Pb 6p, La 5d and Se 4p. A shell may have gaps between its marks, so its centre is a mean and needn't be a level. Weight in a distant band can pull a mark far out, and the centre too.", "The shares of the highest filled and the lowest empty state are means over any states that are degenerate with them. Those within 0.3 eV can differ, since a flatter band nearby can outweigh that state.", "The rest of the states lies in shells that aren't named, such as most elements' outer s, or in no orbital, as between the atoms. Most metals' empty p shells aren't projected on, so their neighbours' counts and shares take in part of that weight.", "The d shell of La is wide enough to take in part of the neighbours' states, so its weight in the filled states can be too high.", "The f shell of La is empty in the free atom, so its count is mixed in from other states, and its weight in the filled states depends much on the projection.", "r²SCAN puts the empty f levels of La too low, so their share of the lowest empty states can be too high.", "These states are calculated without spin–orbit coupling, which would split Pb 6p and Se 4p."], "caution": "The crystal's structure or ground state is in some doubt; see the notes after the results.", "structure": {"cell": {"a": 8.867, "b": 4.124, "c": 9.072, "beta": 101.27}, "sites": [["Li", "2e", 0.0924, 0.25, 0.0905], ["Pb", "2e", 0.6565, 0.25, 0.6674], ["La", "2e", 0.1696, 0.25, 0.7232], ["Se", "2e", 0.095, 0.25, 0.3721], ["Se", "2e", 0.5961, 0.25, 0.3363], ["Se", "2e", 0.8018, 0.25, 0.0187]], "relaxed_in": "r²SCAN+rVV10", "starting_structure": "a calculated one from the Alexandria database"}, "values": {"filled_shells": {"Pb 6s": {"electrons_per_atom": 1.9, "centre_eV": -7.01, "lower_mark_eV": -9.0, "upper_mark_eV": -1.0}, "Pb 6p": {"electrons_per_atom": 1.6, "centre_eV": null, "lower_mark_eV": null, "upper_mark_eV": -1.6}, "La 5d": {"electrons_per_atom": 1.8, "centre_eV": null, "lower_mark_eV": null, "upper_mark_eV": -0.9}, "La 4f": {"electrons_per_atom": 0.2, "centre_eV": -1.37, "lower_mark_eV": -3.0, "upper_mark_eV": -0.4}, "Se 4p": {"electrons_per_atom": 4.8, "centre_eV": -1.92, "lower_mark_eV": -3.7, "upper_mark_eV": -0.6}}, "shares_within_0.3_eV_of_the_valence_band_top_percent": {"Se 4p": 77, "Pb 6s": 12, "La 5d": 5, "La 4f": 3, "Pb 6p": 1, "the rest": 2}, "shares_within_0.3_eV_of_the_conduction_band_bottom_percent": {"La 5d": 62, "Se 4p": 11, "La 4f": 10, "Pb 6p": 7, "the rest": 11}, "shares_of_the_highest_filled_state_percent": {"Se 4p": 75, "Pb 6s": 15, "La 4f": 5, "La 5d": 2, "Pb 6p": 1, "the rest": 2}, "shares_of_the_lowest_empty_state_percent": {"La 5d": 66, "Se 4p": 12, "Pb 6p": 6, "La 4f": 4, "the rest": 12}}, "ground_state": {"method": "r²SCAN+rVV10", "program": "our DFT code", "energy_above_hull_meV_per_atom": 60, "magnetic_order": "none"}, "notes_on_the_results": {"notes": ["Part of Pb 6p lies far down, among the s bands, which pull its lower mark down to −11.8 eV, and can pull its centre too, which comes out at −3.68 eV, so neither is given as a value.", "Part of La 5d lies far down, among the s bands, which pull its lower mark down to −11.1 eV, and can pull its centre too, which comes out at −3.02 eV, so neither is given as a value.", "The remaining notes are on the crystal's structure and ground state.", "Spin–orbit coupling narrows the gap in r²SCAN+rVV10 little, if at all. In our tests on such compounds of Pb, Bi or Po, that gap was typically 20 to 30% narrower than HSE06's, which may itself be too wide."]}, "run_times": {"this_property": ["Our DFT code, r²SCAN+rVV10 single point with density of states (12 atoms, 54 k-points, 686-point k-mesh for the density of states): 32 s on 16 vCPUs (AMD EPYC)."]}}